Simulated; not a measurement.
{"material": "R-3m As(0001) on Pm-3m ThRh₃(111)", "family": "joints between two conductors", "design": {"substrate": "ThRh3", "film": "As", "fit": 1}, "method": "One abrupt interface between two stoichiometric slabs in vacuum, at 0 K, with the film strained to the substrate. Indices are on the axes of each space group's standard setting. Each crystal was relaxed beforehand in r²SCAN+rVV10 in VASP. The learned potential PET-MAD ranked its faces and endings, and with D3 chose the arrangement, and but for magnetic metals and some other magnets set the film's thinning and inner displacements and each slab's far face, which DFT holds as they are. r²SCAN+rVV10 in our DFT code (PAW, 480 eV, dipole correction) relaxed up to 6 Å on each side of the interface, and the same atoms of each slab alone, for up to three pairs of endings. The values are those of the pair with the highest work of separation less the cost of its two cuts, which is the potential's less what the bare slabs gain in DFT.", "check_against_measurements": {"summary": "The works were compared with published values for 30 pairs. The 6 pairs of solid elements, whose values rest on estimated surface energies, were 0.27 J/m² off (root mean square), but the 24 of a metal on a carbide, nitride or boride, mostly measured as liquid drops and then raised by 28% (the median by which the solid metals' calculated surface energies exceed their liquids' measured surface tensions), were 1.3 J/m² too high on average, and their differences hardly beat predicting none (1.15 against 1.26 J/m²). The work functions of 41 faces, nearly all of elements, were 0.31 eV off, and 0.11 eV too low on average. Works between other compounds, and the distance, are unchecked. About a fifth of the library was added after this comparison: most of its magnets, ordered alloys and semimetals, every crystal of over 24 atoms, and those with Pr, Nd or a noble gas.", "properties": {"work of separation": {"bar": "missed, with an error in a change of 1.18 J/m², against a bar of 0.45 and 1.44 for predicting no change", "least_change_taken_as_resolved": "1.45 J/m²"}, "contact potential": {"bar": "missed, with an error in a change of 0.41 eV, against a bar of 0.30 and 0.82 for predicting no change", "least_change_taken_as_resolved": "0.45 eV"}}}, "warnings": ["Nothing tests how far the two crystals would react in time, or whether this interface could be grown. Other faces, endings or oxygen contents can give very different values."], "caution": "Some of these results are doubtful; see the notes after them.", "substrate": {"formula": "ThRh3", "space_group": "Pm-3m", "lattice_lengths_A": [4.095, 4.095, 4.095], "face": "(111)", "cells_in_the_ending": 1, "outer_planes_before_relaxing": "ThRh₃, ThRh₃ at 2.4 Å", "on_the_relaxed_bare_face": "each element's outermost atom lies at a depth of 0.0 Å for Th and 0.2 Å for Rh", "bare_work_function_eV": 3.94}, "film": {"formula": "As", "space_group": "R-3m", "lattice_lengths_A": [3.765, 3.765, 10.711], "face": "(0001)", "cells_in_the_ending": 1, "outer_planes_before_relaxing": "As, As at 1.3 Å", "note": "The lattice lengths are the unstrained crystal's, and the bare levels the strained film's.", "bare_work_function_eV": 4.5}, "fit": "7 cells of As(0001) on 3 of ThRh₃(111), with [5-4-10] along [1-21], in 87.1 Å² and 116 atoms; the film is strained by +0.7% and +0.7% in the plane and −1.3% along its normal", "values": {"work_of_separation_J_per_m2": 2.24, "shortest_distance_across_A": 2.32, "contact_potential_eV": 0.56}, "standard_errors": {}, "definitions": {"work_of_separation_J_per_m2": "The energy to part the interface into two relaxed slabs, with the film still strained.", "shortest_distance_across_A": "The shortest distance between an atom of the substrate and one of the film.", "contact_potential_eV": "The film's work function less the substrate's, on the bare faces that join."}, "search": ["the learned potential PET-MAD, with D3's dispersion, relaxed 32 placings, and has a work of separation of 2.37 J/m² for this one", "ThRh₃ ends, before relaxing and in one cell of its face, in ThRh₃, ThRh₃ at 2.4 Å", "As ends, before relaxing and in one cell of its face, in As, As at 1.3 Å"], "other_endings": [], "bonding": "shortest distance across 2.32 Å (As–Rh, the film's atom first); contacts within 1.17 times their covalent radii and 0.7 Å of both atoms' shortest: As–Rh 20.7 per nm² at 2.32–2.77 Å, As–Th 5.7 per nm² at 3.04–3.44 Å", "structure": {"cell_A": [[0.0, 10.03, 0.0], [-8.687, -5.015, 0.0], [0.0, 0.0, 38.4]], "symbols": "Th Rh Rh Rh Th Rh Rh Rh Th Rh Rh Rh Th Rh Rh Rh Th Rh Rh Rh Th Rh Rh Rh Th Rh Rh Rh Th Rh Rh Rh Th Rh Rh Rh Th Rh Rh Rh Th Rh Rh Rh Th Rh Rh Rh Th Rh Rh Rh Th Rh Rh Rh Th Rh Rh Rh As As As As As As As As As As As As As As As As As As As As As As As As As As As As As As As As As As As As As As As As As As As As As As As As As As As As As As As As", "substrate_atoms": 60, "positions_from_the_learned_potential_A": [[-5.79, 3.34, 7.36], [-1.48, 0.85, 7.54], [-2.89, 3.3, 7.54], [-4.3, 0.86, 7.53], [-5.79, -0.0, 9.78], [-4.36, 2.52, 9.8], [-2.9, -0.03, 9.8], [-7.22, 2.52, 9.79], [-2.9, 1.67, 12.13], [-7.24, 4.18, 12.13], [-5.79, 1.67, 12.13], [-4.34, 4.18, 12.13], [-5.8, 3.33, 14.45], [-1.46, 0.82, 14.55], [-2.86, 3.34, 14.48], [-4.35, 0.82, 14.49], [-5.79, 0.0, 16.85], [-4.2, 2.46, 16.74], [-5.79, 5.04, 16.98], [-7.29, 2.44, 17.0], [-0.0, 3.34, 7.36], [-4.38, 5.87, 7.54], [-5.79, -1.72, 7.54], [-7.2, -4.15, 7.53], [-8.69, 5.01, 9.78], [-7.26, -2.5, 9.8], [-5.79, 4.99, 9.8], [-1.43, 2.52, 9.79], [-5.79, -3.34, 12.13], [-1.45, 4.18, 12.13], [-8.69, -3.34, 12.13], [-7.24, -0.84, 12.13], [-8.67, -1.67, 14.45], [-4.36, 5.82, 14.48], [-5.81, -1.66, 14.5], [-7.25, -4.17, 14.54], [-8.68, -5.01, 16.78], [-7.16, -2.51, 16.99], [-0.03, 5.17, 16.74], [-1.47, 2.5, 16.98], [-2.9, 8.36, 7.36], [-7.27, 0.85, 7.54], [-8.69, 3.3, 7.54], [-1.41, 5.88, 7.53], [-2.89, 5.01, 9.78], [-1.47, 7.53, 9.8], [-0.0, 4.99, 9.8], [-4.32, -2.49, 9.79], [0.0, 6.69, 12.13], [-4.34, -0.84, 12.13], [-2.9, 6.69, 12.13], [-1.45, 9.19, 12.13], [-2.9, -1.65, 14.45], [-7.22, 0.85, 14.49], [-8.67, 3.34, 14.55], [-1.47, 5.89, 14.47], [-2.9, 5.02, 16.74], [-1.43, 7.52, 16.98], [-2.93, 0.08, 17.01], [-4.47, 7.43, 16.75], [-8.68, 5.01, 31.04], [-6.61, 5.73, 29.75], [-4.55, 6.44, 27.51], [-8.68, 5.01, 26.24], [-6.62, 5.72, 23.98], [-4.55, 6.44, 22.68], [-8.68, 5.01, 20.19], [-6.48, 5.89, 19.12], [-2.48, 7.16, 31.04], [-0.41, 7.88, 29.75], [-7.03, 3.57, 27.51], [-2.48, 7.16, 26.24], [-0.41, 7.87, 23.98], [-7.05, 3.55, 22.7], [-2.33, 7.14, 20.77], [-0.34, 7.68, 19.12], [-7.44, 1.43, 31.04], [-5.37, 2.14, 29.75], [-3.31, 2.86, 27.51], [-7.44, 1.42, 26.24], [-5.37, 2.14, 23.98], [-3.31, 2.85, 22.68], [-6.98, 1.44, 19.51], [-5.47, 3.16, 18.56], [-4.96, 4.29, 31.04], [-2.89, 5.01, 29.75], [-0.82, 5.72, 27.51], [-4.96, 4.29, 26.24], [-2.89, 5.01, 23.98], [-0.82, 5.72, 22.67], [-5.02, 4.43, 20.77], [-2.9, 5.01, 19.76], [-1.24, 3.58, 31.04], [-7.85, -0.72, 29.75], [-5.79, -0.01, 27.51], [-1.24, 3.57, 26.24], [-7.86, -0.73, 23.98], [-5.79, -0.01, 22.71], [-1.33, 3.46, 20.77], [-0.01, 3.72, 18.56], [-6.2, -2.16, 31.04], [-4.13, -1.44, 29.75], [-2.06, -0.73, 27.51], [-6.2, -2.16, 26.24], [-4.13, -1.44, 23.98], [-2.07, -0.7, 22.7], [-6.45, -1.75, 19.51], [-3.22, 8.17, 18.57], [-3.72, 0.71, 31.04], [-1.65, 1.43, 29.75], [-8.27, -2.87, 27.51], [-3.72, 0.71, 26.24], [-1.65, 1.42, 23.98], [-8.24, -2.88, 22.7], [-3.95, 0.31, 19.52], [-1.86, 1.46, 19.11]], "relaxed_positions_A": [[-5.79, 3.34, 7.36], [-1.48, 0.85, 7.54], [-2.89, 3.3, 7.54], [-4.3, 0.86, 7.53], [-5.79, -0.0, 9.78], [-4.36, 2.52, 9.8], [-2.9, -0.03, 9.8], [-7.22, 2.52, 9.79], [-2.9, 1.67, 12.13], [-7.24, 4.18, 12.13], [-5.79, 1.67, 12.13], [-4.34, 4.18, 12.13], [-5.81, 3.34, 14.48], [-1.47, 0.84, 14.54], [-2.87, 3.34, 14.46], [-4.35, 0.82, 14.5], [-5.79, -0.01, 16.85], [-4.19, 2.44, 16.73], [-5.77, 5.04, 17.0], [-7.28, 2.45, 17.03], [-0.0, 3.34, 7.36], [-4.38, 5.87, 7.54], [-5.79, -1.72, 7.54], [-7.2, -4.15, 7.53], [-8.69, 5.01, 9.78], [-7.26, -2.5, 9.8], [-5.79, 4.99, 9.8], [-1.43, 2.52, 9.79], [-5.79, -3.34, 12.13], [-1.45, 4.18, 12.13], [-8.69, -3.34, 12.13], [-7.24, -0.84, 12.13], [-8.67, -1.68, 14.48], [-4.35, 5.84, 14.47], [-5.8, -1.67, 14.5], [-7.23, -4.16, 14.54], [-8.68, -5.02, 16.8], [-7.16, -2.54, 17.02], [-0.02, 5.19, 16.74], [-1.47, 2.5, 16.99], [-2.9, 8.36, 7.36], [-7.27, 0.85, 7.54], [-8.69, 3.3, 7.54], [-1.41, 5.88, 7.53], [-2.89, 5.01, 9.78], [-1.47, 7.53, 9.8], [-0.0, 4.99, 9.8], [-4.32, -2.49, 9.79], [0.0, 6.69, 12.13], [-4.34, -0.84, 12.13], [-2.9, 6.69, 12.13], [-1.45, 9.19, 12.13], [-2.89, -1.65, 14.48], [-7.22, 0.84, 14.49], [-8.67, 3.33, 14.54], [-1.45, 5.87, 14.47], [-2.89, 5.01, 16.75], [-1.42, 7.51, 17.01], [-2.91, 0.07, 17.01], [-4.47, 7.42, 16.74], [-8.68, 5.01, 31.12], [-6.61, 5.72, 29.84], [-4.54, 6.43, 27.59], [-8.68, 5.0, 26.32], [-6.61, 5.72, 24.07], [-4.56, 6.42, 22.77], [-8.69, 5.03, 20.24], [-6.52, 5.95, 19.13], [-2.47, 7.15, 31.12], [-0.4, 7.87, 29.84], [-7.02, 3.57, 27.59], [-2.47, 7.15, 26.32], [-0.41, 7.87, 24.07], [-7.02, 3.56, 22.8], [-2.22, 7.11, 20.77], [-0.28, 7.7, 19.14], [-7.43, 1.42, 31.12], [-5.37, 2.14, 29.84], [-3.3, 2.85, 27.59], [-7.44, 1.42, 26.32], [-5.37, 2.14, 24.07], [-3.29, 2.85, 22.76], [-6.91, 1.42, 19.53], [-5.43, 3.15, 18.55], [-4.95, 4.29, 31.12], [-2.89, 5.01, 29.84], [-0.82, 5.72, 27.59], [-4.96, 4.29, 26.32], [-2.89, 5.0, 24.07], [-0.83, 5.74, 22.75], [-5.06, 4.53, 20.75], [-2.88, 5.0, 19.79], [-1.23, 3.57, 31.12], [-7.85, -0.73, 29.84], [-5.78, -0.01, 27.59], [-1.23, 3.57, 26.32], [-7.85, -0.73, 24.07], [-5.78, -0.02, 22.8], [-1.38, 3.35, 20.75], [-0.0, 3.73, 18.54], [-6.19, -2.16, 31.12], [-4.13, -1.44, 29.84], [-2.06, -0.73, 27.59], [-6.2, -2.16, 26.32], [-4.13, -1.45, 24.07], [-2.07, -0.73, 22.8], [-6.46, -1.67, 19.55], [-3.23, 8.15, 18.55], [-3.71, 0.71, 31.12], [-1.64, 1.42, 29.84], [-8.26, -2.88, 27.59], [-3.71, 0.7, 26.32], [-1.65, 1.42, 24.07], [-8.27, -2.87, 22.8], [-3.99, 0.24, 19.56], [-1.88, 1.39, 19.12]], "largest_force_eV_per_A": 0.015}, "notes_on_the_results": {"warnings": ["As has few states at its Fermi level, which its faces, strain or doping can therefore move, and it's calculated without spin–orbit coupling.", "The joined cell has rearranged, moving an atom of As in As by 1.3 Å, and another search could end elsewhere."]}, "run_times": ["structure search with the learned potential PET-MAD and D3 (116 atoms): 203 s on 16 vCPUs (Intel Xeon).", "r²SCAN+rVV10 relaxation of a slab in our DFT code, 3 runs (56 to 116 atoms): 28 to 321 s each on 16 vCPUs (AMD EPYC, Intel Xeon).", "r²SCAN+rVV10 single point of a slab in our DFT code (116 atoms): 758 s on 60 vCPUs (Intel Xeon).", "r²SCAN+rVV10 single point of a slab in our DFT code, 2 runs (56 to 60 atoms): 146 to 193 s each on 16 vCPUs (Intel Xeon)."]}